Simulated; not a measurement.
{"series": "Adatoms on two layers of pseudomorphic Ru on Rh(111)", "what_changes": "the adatom", "about": "These values are gathered from the members' own records, and the series may have further members that aren't given here. A pair of members is compared in the methods that have both. The methods disagree on it if two put it in opposite orders, each by more than any stated margin, and it's otherwise too close to tell if one is within that margin. Signs are counted likewise. A percentage is null where the mean size is within the margin. Agreement between methods doesn't show that they're right.", "quantities": [{"quantity": "barrier for hopping, in the easiest direction, in eV", "methods_and_checks": ["Plane-wave PAW in the DFT code. Sites and paths were searched on a learned potential that was corrected to each member's first method, and were converged in every semilocal one, while any hybrid's values are single points. A barrier for hopping is the highest saddle on the lowest route that was found from the adatom's lowest site to a copy of it, less that site's energy. On flat faces, mostly of metals, r²SCAN+rVV10's barriers have a median error of 26% against 87 measurements, which misses our mark of 20%. No strained, capped, alloyed or partly covered metal was among them."], "members": [{"member": "Co", "note": "Its own record lists a doubt.", "PBEsol": 0.324, "r²SCAN+rVV10": 0.202, "RPBE": 0.255}, {"member": "Cu", "note": "Its own record lists a doubt.", "PBEsol": 0.115, "r²SCAN+rVV10": 0.114, "RPBE": 0.092}, {"member": "Mo", "note": "Its own record lists a doubt.", "PBEsol": 0.607, "r²SCAN+rVV10": 0.632, "RPBE": 0.563}, {"member": "Ru", "note": "Its own record lists a doubt.", "PBEsol": 0.598, "r²SCAN+rVV10": 0.522, "RPBE": 0.561}, {"member": "Rh", "note": "Its own record lists a doubt.", "PBEsol": 0.446, "r²SCAN+rVV10": 0.491, "RPBE": 0.426}, {"member": "W", "note": "Its own record lists a doubt.", "PBEsol": 0.645, "r²SCAN+rVV10": 0.667, "RPBE": 0.602}], "agreement": {"margin": 0.02, "all methods": {"on_each_member's_sign": {"agree": 6, "disagree": 0}, "on_each_pair's_order": {"agree": 14, "disagree": 0, "too_close_to_tell": 1}}, "r²SCAN+rVV10 against PBEsol": {"on_each_member's_sign": {"agree": 6, "disagree": 0}, "on_each_pair's_order": {"agree": 14, "disagree": 0, "too_close_to_tell": 1}, "mean_difference": -0.0178, "mean_absolute_difference_as_percent_of_the_mean_size": 10.6, "mean_absolute_difference_in_changes_between_members_as_percent_of_their_mean_size": 31.8}, "RPBE against PBEsol": {"on_each_member's_sign": {"agree": 6, "disagree": 0}, "on_each_pair's_order": {"agree": 14, "disagree": 0, "too_close_to_tell": 1}, "mean_difference": -0.0393, "mean_absolute_difference_as_percent_of_the_mean_size": 8.6, "mean_absolute_difference_in_changes_between_members_as_percent_of_their_mean_size": 8.6}}}, {"quantity": "adsorption energy, in eV", "methods_and_checks": ["Plane-wave PAW in the DFT code. Sites and paths were searched on a learned potential that was corrected to each member's first method, and were converged in every semilocal one, while any hybrid's values are single points. An adsorption energy is from the clean slab and the free atom, and is negative where the atom binds. Against 26 measured adsorption energies of metal atoms, nearly all on metals, r²SCAN+rVV10's median error is 26% (0.53 eV; always guessing the measured median gives 15%), and it binds too strongly in 21. That misses our mark of 10%."], "members": [{"member": "Co", "note": "Its own record lists a doubt.", "PBEsol": -4.679, "r²SCAN+rVV10": -3.888, "RPBE": -3.439}, {"member": "Cu", "note": "Its own record lists a doubt.", "PBEsol": -3.48, "r²SCAN+rVV10": -3.499, "RPBE": -2.675}, {"member": "Mo", "note": "Its own record lists a doubt.", "PBEsol": -5.899, "r²SCAN+rVV10": -4.822, "RPBE": -4.611}, {"member": "Ru", "note": "Its own record lists a doubt.", "PBEsol": -6.196, "r²SCAN+rVV10": -5.178, "RPBE": -4.757}, {"member": "Rh", "note": "Its own record lists a doubt.", "PBEsol": -5.74, "r²SCAN+rVV10": -4.919, "RPBE": -4.416}, {"member": "W", "note": "Its own record lists a doubt.", "PBEsol": -7.434, "r²SCAN+rVV10": -6.588, "RPBE": -6.121}], "agreement": {"margin": 0.02, "all methods": {"on_each_member's_sign": {"agree": 6, "disagree": 0}, "on_each_pair's_order": {"agree": 14, "disagree": 1}}, "r²SCAN+rVV10 against PBEsol": {"on_each_member's_sign": {"agree": 6, "disagree": 0}, "on_each_pair's_order": {"agree": 14, "disagree": 1}, "mean_difference": 0.756, "mean_absolute_difference_as_percent_of_the_mean_size": 13.7, "mean_absolute_difference_in_changes_between_members_as_percent_of_their_mean_size": 25.3}, "RPBE against PBEsol": {"on_each_member's_sign": {"agree": 6, "disagree": 0}, "on_each_pair's_order": {"agree": 15, "disagree": 0}, "mean_difference": 1.23, "mean_absolute_difference_as_percent_of_the_mean_size": 22.2, "mean_absolute_difference_in_changes_between_members_as_percent_of_their_mean_size": 14.1}}}]}